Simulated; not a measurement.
{"formula": "AgCrHfSe4", "space_group": "Imma", "property": "band gap", "method": {"name": "HSE06, without phonons or spin–orbit coupling, but for the values that name the coupling", "program": "dft", "known_error": "In our tests on 44 magnetic insulators of 3d metals, HSE06 missed the measured gap, mostly an edge of absorption, by 0.7 eV on average, and was usually too wide."}, "notes": ["Whether the gap is direct is judged in the zone of the magnetic cell, which is twice as large as the crystal's primitive cell and folds its bands.", "HSE06 can open a false gap in a magnetic chalcogenide, pnictide or intermetallic compound of V, Cr, Fe, Co or Ni that is really a metal, or make a real gap far too wide: in one of our tests three times the measured one.", "That is with the moments along c, and is only an estimate, since a magnet's band edges may be other states in the two methods.", "The remaining notes are on the crystal's structure and ground state.", "r²SCAN can choose the wrong magnetic order, or give one to a crystal that really has none."], "caution": "The crystal's structure or ground state is in some doubt; see the notes after the results.", "values": {"band_gap_eV": 1.18, "gap_type": "direct", "least_direct_gap_eV": 1.18, "band_gap_with_spin_orbit_eV": 1.07}, "structure": {"cell": {"a": 7.758, "b": 7.788, "c": 10.927}, "sites": [["Ag", "4e", 0, 0.25, 0.6349], ["Cr", "4c", 0.25, 0.25, 0.25], ["Hf", "4a", 0, 0, 0], ["Se", "8h", 0, 0.0323, 0.2433], ["Se", "8i", 0.2365, 0.25, 0.0128]], "relaxed_in": "r²SCAN", "starting_structure": "a calculated one, made by putting other elements into a structure from the Materials Project or the Crystallography Open Database and relaxing it with the learned potential PET-OMat"}, "ground_state": {"method": "r²SCAN", "program": "dft", "energy_above_hull_meV_per_atom": 10, "band_gap_eV": 0.78, "band_gap_with_spin_orbit_eV": 0.66, "magnetic_order": "antiferromagnetic"}, "notes_on_the_results": {"notes": ["The gap with spin–orbit coupling is HSE06's, less the 0.11 eV that the coupling takes from the gap in r²SCAN on this structure.", "The remaining notes are on the crystal's structure and ground state.", "The ground state's band edges weren't searched for again with spin–orbit coupling, so its gap with that may be too wide."]}, "run_times": {"this_property": ["HSE06 single point with band energies, 2 runs (28 atoms, 12 k-points, bands at 7 k-points, spin-polarised): 98 s to 1.9 min each on 32 vCPUs (AMD EPYC).", "PBEsol+U single point, 6 runs (28 atoms, 4 k-points, spin-polarised): 19 to 29 s each on 4 vCPUs (AMD EPYC), summing to 2.4 min.", "PBEsol+U search for the lowest filling of the orbitals (28 atoms, 4 k-points, spin-polarised, light settings): 44 s on 4 vCPUs (AMD EPYC).", "Together these used 2.1 vCPU-hours."]}}